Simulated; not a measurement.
{"formula": "Ta2Nb5V", "space_group": "I4/mmm", "property": "relaxed structure and formation energy", "method": {"name": "r²SCAN", "program": "dft", "known_error": "On magnetic metals in our tests, it missed measured formation enthalpies by 0.08 eV per atom and volumes by 2% on average. Its competing phases and elements may have used any of our builds. Put on one zero, their energies agreed within 0.13 meV per atom in nine of ten, but about one magnetic run in fifty ended in another state."}, "notes": ["A learned potential took the relaxation's first steps, and DFT finished it. No distortion of lower symmetry was looked for, except any that an order of spins or orbitals brings, so the crystal may be unstable against one.", "The values with spin–orbit coupling rest on a further run, with no atom moved and the spins started along c. All the others leave it out.", "The hull is built from a list of measured and predicted phases of these elements, in the same method. Most of those were relaxed by a learned potential and then loosely by DFT, which in a few left the potential's cell as it was.", "In our tests the cohesive energies of 22 transition metals missed by 0.4 eV per atom on average, and a compound carries its elements' errors in proportion.", "The states at the Fermi level are averaged over about 0.1 eV.", "A label such as Nb1 counts that element's sites, in the structure's order.", "The formation energy is relative to bcc Ta, bcc Nb and bcc V.", "Our list of phases has no other structure of this formula, so none was compared.", "r²SCAN can give a metal moments that are too large, or that the real one lacks, and can choose the wrong order."], "structure": {"cell": {"a": 4.631, "c": 13.145}, "sites": [["Ta", "4e", 0, 0, 0.2503], ["Nb", "2a", 0, 0, 0], ["Nb", "8g", 0, 0.5, 0.1227], ["V", "2b", 0, 0, 0.5]], "relaxed_in": "r²SCAN", "before_relaxation": {"source": "a calculated one from the Alexandria database", "space_group": "I4/mmm", "cell": {"a": 4.639, "c": 13.186}, "sites": [["Ta", "4e", 0, 0, 0.2523], ["Nb", "2a", 0, 0, 0], ["Nb", "8g", 0, 0.5, 0.1219], ["V", "2b", 0, 0, 0.5]]}}, "values": {"formation_energy_eV_per_atom": 0.021, "energy_above_hull_meV_per_atom": 49, "cohesive_energy_eV_per_atom": 6.57, "band_gap_eV": 0.0, "states_at_fermi_level_per_eV_per_atom": 1.26, "unenhanced_sommerfeld_coefficient_mJ_per_K2_per_mol_of_atoms": 2.96, "density_g_per_cm3": 10.33, "volume_Å3_per_atom": 17.62, "magnetic_order": "antiferromagnetic", "kind_of_order_is_decided_in_this_method": true, "net_moment_μB_per_formula_unit": 0.0, "formation_energy_with_spin_orbit_eV_per_atom": 0.019, "band_gap_with_spin_orbit_eV": 0.0, "states_at_fermi_level_with_spin_orbit_per_eV_per_atom": 1.25, "dimensions_of_bonding": 3, "is_polar": false, "nearest_neighbours_Å": {"Nb–Nb": 2.82, "Nb–V": 2.82, "Ta–Nb": 2.85}, "neighbours": {"Ta": "9 Nb (4 at 2.85, 4 at 2.86 and 1 at 3.29 Å), 4 Ta at 3.27 Å and 1 V at 3.28 Å", "Nb1": "8 Nb at 2.82 Å, 4 V at 3.27 Å and 2 Ta at 3.29 Å", "Nb2": "8 Nb (2 at 2.82 and 6 at 3.23 to 3.35 Å), 2 V at 2.82 Å and 4 Ta (2 at 2.85 and 2 at 2.86 Å)", "V": "12 Nb (8 at 2.82 and 4 at 3.27 Å) and 2 Ta at 3.28 Å"}, "lowest_mixture_of_other_formulas": [{"formula": "Ta3Nb13", "space_group": "Amm2", "share_of_atoms": 0.647, "formation_energy_eV_per_atom": -0.003, "structure_is_from": "Alexandria"}, {"formula": "TaV2", "space_group": "P6_3/mmc", "share_of_atoms": 0.188, "formation_energy_eV_per_atom": -0.136, "structure_is_by_analogy": true}, {"formula": "Ta2Nb3", "space_group": "C2/m", "share_of_atoms": 0.165, "formation_energy_eV_per_atom": -0.005, "structure_is_by_analogy": true}], "energy_above_that_mixture_meV_per_atom": 49}, "notes_on_the_results": {"notes": ["The TaV₂ in the mixture lies 15 meV per atom below a measured form, which is in space group Fd-3m (COD 1527465)."]}, "run_times": {"relaxation_and_ground_state": ["The learned potential PET-OMat, first guess at the structure, which DFT may not use (8 atoms): 10 s on 4 vCPUs (AMD EPYC).", "r²SCAN single point, 7 runs: from 7 s (8 atoms, 256 k-points, spin-polarised, light settings) to 22 s (8 atoms, 800 k-points, spin-polarised) on 4 vCPUs, summing to 99 s.", "r²SCAN single point, 4 runs (16 atoms, spin-polarised): from 13 s (128 k-points, light settings) to 47 s (392 k-points) on 16 vCPUs, summing to 1.8 min.", "r²SCAN relaxation, 2 runs (spin-polarised, 5 steps): 14 s (8 atoms, 256 k-points) and 69 s (16 atoms, 144 k-points) on 16 vCPUs (Intel Xeon).", "r²SCAN single point with band energies (16 atoms, 392 k-points, bands at 241 k-points, spin-polarised): 47 s on 16 vCPUs (AMD EPYC).", "r²SCAN single point with density of states (16 atoms, 100 k-points, 800-point k-mesh for the density of states, spin-polarised): 62 s on 16 vCPUs (Intel Xeon).", "r²SCAN+SOC single point with density of states (16 atoms, 100 k-points, 800-point k-mesh for the density of states): 3.9 min on 16 vCPUs (Intel Xeon).", "Together these used 2.5 vCPU-hours."]}}